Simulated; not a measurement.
{"formula": "La4N2Te3", "space_group": "Pnma", "property": "infrared spectrum", "method": {"name": "r²SCAN+rVV10, from the harmonic vibrations at Γ and the Born charges, with the response to a field in r²SCAN", "program": "dft", "known_error": "In our tests of r²SCAN on 200 measured infrared and Raman lines of 41 crystals, half of the frequencies were within 1.6% and nine in ten within 7%, soft ones worst, but no intensity was compared with a measurement."}, "notes": ["By symmetry, the optical modes are 15Ag + 12B1g + 15B2g + 12B3g, seen in Raman spectra alone; 14B1u + 11B2u + 14B3u, seen in infrared spectra alone; and 12Au, seen in neither.", "Only a few kinds of bond are examined in naming a mode's motion, so it may also stretch others.", "The lines are at their harmonic, transverse frequencies. Stability away from Γ wasn't calculated. Intensities are areas, averaged over directions and for a mole of the formula as it's written. A relative one has the largest as 100, and is null where symmetry forbids the line. Brackets give the direction of the field that is absorbed. Only the main shares of the kinetic energy are given.", "The values leave out spin–orbit coupling.", "The remaining notes are on the crystal's structure and ground state.", "Without spin–orbit coupling, a narrow gap in r²SCAN+rVV10 of a compound of Sb, Te, Hg or Tl can be too wide as well as too narrow."], "caution": "The crystal's structure or ground state is in some doubt; see the notes after the results.", "values": {"infrared_active_lines": 39, "strongest_line_cm-1": 321, "its_intensity_km_per_mol": 2738, "total_intensity_km_per_mol": 9508, "highest_polar_longitudinal_frequency_cm-1": 542, "lines": [{"frequency_cm-1": 41, "symmetry": "Au", "relative_intensity": null, "raman_active": false, "kinetic_energy": "La 83%"}, {"frequency_cm-1": 45, "symmetry": "B2u (∥ b)", "relative_intensity": 2, "raman_active": false, "kinetic_energy": "La 62%, Te 35%"}, {"frequency_cm-1": 47, "symmetry": "Ag", "relative_intensity": null, "raman_active": true, "kinetic_energy": "Te 56%, La 43%"}, {"frequency_cm-1": 50, "symmetry": "B1g", "relative_intensity": null, "raman_active": true, "kinetic_energy": "Te 83%, La 16%"}, {"frequency_cm-1": 50, "symmetry": "Au", "relative_intensity": null, "raman_active": false, "kinetic_energy": "La 55%, Te 44%"}, {"frequency_cm-1": 56, "symmetry": "Au", "relative_intensity": null, "raman_active": false, "kinetic_energy": "Te 67%, La 32%"}, {"frequency_cm-1": 56, "symmetry": "B1u (∥ c)", "relative_intensity": 0, "raman_active": false, "kinetic_energy": "La 69%, Te 27%"}, {"frequency_cm-1": 57, "symmetry": "B3g", "relative_intensity": null, "raman_active": true, "kinetic_energy": "Te 75%, La 24%"}, {"frequency_cm-1": 58, "symmetry": "Ag", "relative_intensity": null, "raman_active": true, "kinetic_energy": "Te 52%, La 47%"}, {"frequency_cm-1": 59, "symmetry": "B2g", "relative_intensity": null, "raman_active": true, "kinetic_energy": "La 61%, Te 38%"}, {"frequency_cm-1": 62, "symmetry": "B3u (∥ a)", "relative_intensity": 0, "raman_active": false, "kinetic_energy": "Te 59%, La 40%"}, {"frequency_cm-1": 65, "symmetry": "B2g", "relative_intensity": null, "raman_active": true, "kinetic_energy": "La 56%, Te 43%"}, {"frequency_cm-1": 67, "symmetry": "B3g", "relative_intensity": null, "raman_active": true, "kinetic_energy": "Te 82%, La 18%"}, {"frequency_cm-1": 67, "symmetry": "B2u (∥ b)", "relative_intensity": 0, "raman_active": false, "kinetic_energy": "La 68%, Te 28%"}, {"frequency_cm-1": 70, "symmetry": "Au", "relative_intensity": null, "raman_active": false, "kinetic_energy": "Te 85%"}, {"frequency_cm-1": 70, "symmetry": "B1u (∥ c)", "relative_intensity": 0, "raman_active": false, "kinetic_energy": "Te 73%, La 27%"}, {"frequency_cm-1": 75, "symmetry": "B3u (∥ a)", "relative_intensity": 0, "raman_active": false, "kinetic_energy": "Te 73%, La 25%"}, {"frequency_cm-1": 76, "symmetry": "B1g", "relative_intensity": null, "raman_active": true, "kinetic_energy": "La 70%, Te 30%"}, {"frequency_cm-1": 79, "symmetry": "B2u (∥ b)", "relative_intensity": 0, "raman_active": false, "kinetic_energy": "Te 90%"}, {"frequency_cm-1": 81, "symmetry": "B1g", "relative_intensity": null, "raman_active": true, "kinetic_energy": "Te 74%, La 26%"}, {"frequency_cm-1": 82, "symmetry": "B3g", "relative_intensity": null, "raman_active": true, "kinetic_energy": "Te 53%, La 46%"}, {"frequency_cm-1": 82, "symmetry": "B2g", "relative_intensity": null, "raman_active": true, "kinetic_energy": "La 63%, Te 35%"}, {"frequency_cm-1": 83, "symmetry": "Ag", "relative_intensity": null, "raman_active": true, "kinetic_energy": "Te 52%, La 47%"}, {"frequency_cm-1": 85, "symmetry": "B1u (∥ c)", "relative_intensity": 0, "raman_active": false, "kinetic_energy": "Te 75%, La 25%"}, {"frequency_cm-1": 86, "symmetry": "B3u (∥ a)", "relative_intensity": 3, "raman_active": false, "kinetic_energy": "Te 73%, La 27%"}, {"frequency_cm-1": 86, "symmetry": "B2u (∥ b)", "relative_intensity": 0, "raman_active": false, "kinetic_energy": "Te 66%, La 34%"}, {"frequency_cm-1": 86, "symmetry": "Ag", "relative_intensity": null, "raman_active": true, "kinetic_energy": "Te 61%, La 38%"}, {"frequency_cm-1": 88, "symmetry": "Au", "relative_intensity": null, "raman_active": false, "kinetic_energy": "Te 60%, La 38%"}, {"frequency_cm-1": 88, "symmetry": "B2u (∥ b)", "relative_intensity": 7, "raman_active": false, "kinetic_energy": "Te 62%, La 37%"}, {"frequency_cm-1": 89, "symmetry": "Ag", "relative_intensity": null, "raman_active": true, "kinetic_energy": "Te 51%, La 47%"}, {"frequency_cm-1": 92, "symmetry": "Au", "relative_intensity": null, "raman_active": false, "kinetic_energy": "Te 56%, La 44%"}, {"frequency_cm-1": 92, "symmetry": "B1g", "relative_intensity": null, "raman_active": true, "kinetic_energy": "Te 77%, La 22%"}, {"frequency_cm-1": 93, "symmetry": "B3g", "relative_intensity": null, "raman_active": true, "kinetic_energy": "La 64%, Te 35%"}, {"frequency_cm-1": 93, "symmetry": "B1g", "relative_intensity": null, "raman_active": true, "kinetic_energy": "La 67%, Te 33%"}, {"frequency_cm-1": 94, "symmetry": "B2g", "relative_intensity": null, "raman_active": true, "kinetic_energy": "Te 59%, La 41%"}, {"frequency_cm-1": 94, "symmetry": "B3u (∥ a)", "relative_intensity": 0, "raman_active": false, "kinetic_energy": "Te 68%, La 32%"}, {"frequency_cm-1": 96, "symmetry": "B2g", "relative_intensity": null, "raman_active": true, "kinetic_energy": "Te 74%, La 26%"}, {"frequency_cm-1": 97, "symmetry": "B1u (∥ c)", "relative_intensity": 2, "raman_active": false, "kinetic_energy": "La 70%, Te 30%"}, {"frequency_cm-1": 98, "symmetry": "B3u (∥ a)", "relative_intensity": 0, "raman_active": false, "kinetic_energy": "La 51%, Te 47%"}, {"frequency_cm-1": 99, "symmetry": "Au", "relative_intensity": null, "raman_active": false, "kinetic_energy": "Te 51%, La 48%"}, {"frequency_cm-1": 101, "symmetry": "B3g", "relative_intensity": null, "raman_active": true, "kinetic_energy": "La 53%, Te 47%"}, {"frequency_cm-1": 102, "symmetry": "Ag", "relative_intensity": null, "raman_active": true, "kinetic_energy": "La 51%, Te 48%"}, {"frequency_cm-1": 103, "symmetry": "B1g", "relative_intensity": null, "raman_active": true, "kinetic_energy": "La 58%, Te 42%"}, {"frequency_cm-1": 104, "symmetry": "B1u (∥ c)", "relative_intensity": 9, "raman_active": false, "kinetic_energy": "La 52%, Te 47%"}, {"frequency_cm-1": 105, "symmetry": "B2u (∥ b)", "relative_intensity": 0, "raman_active": false, "kinetic_energy": "Te 64%, La 36%"}, {"frequency_cm-1": 106, "symmetry": "B1u (∥ c)", "relative_intensity": 0, "raman_active": false, "kinetic_energy": "Te 69%, La 30%"}, {"frequency_cm-1": 107, "symmetry": "B2g", "relative_intensity": null, "raman_active": true, "kinetic_energy": "Te 57%, La 43%"}, {"frequency_cm-1": 107, "symmetry": "B3u (∥ a)", "relative_intensity": 3, "raman_active": false, "kinetic_energy": "La 59%, Te 40%"}, {"frequency_cm-1": 108, "symmetry": "B3g", "relative_intensity": null, "raman_active": true, "kinetic_energy": "La 91%"}, {"frequency_cm-1": 110, "symmetry": "Ag", "relative_intensity": null, "raman_active": true, "kinetic_energy": "Te 68%, La 32%"}, {"frequency_cm-1": 111, "symmetry": "B1g", "relative_intensity": null, "raman_active": true, "kinetic_energy": "La 61%, Te 38%"}, {"frequency_cm-1": 113, "symmetry": "B3u (∥ a)", "relative_intensity": 2, "raman_active": false, "kinetic_energy": "La 79%, Te 19%"}, {"frequency_cm-1": 114, "symmetry": "B3g", "relative_intensity": null, "raman_active": true, "kinetic_energy": "Te 54%, La 46%"}, {"frequency_cm-1": 116, "symmetry": "B3g", "relative_intensity": null, "raman_active": true, "kinetic_energy": "La 57%, Te 43%"}, {"frequency_cm-1": 117, "symmetry": "B2g", "relative_intensity": null, "raman_active": true, "kinetic_energy": "Te 54%, La 46%"}, {"frequency_cm-1": 117, "symmetry": "Au", "relative_intensity": null, "raman_active": false, "kinetic_energy": "La 77%, Te 23%"}, {"frequency_cm-1": 120, "symmetry": "B2u (∥ b)", "relative_intensity": 2, "raman_active": false, "kinetic_energy": "La 86%"}, {"frequency_cm-1": 123, "symmetry": "B1u (∥ c)", "relative_intensity": 1, "raman_active": false, "kinetic_energy": "La 66%, Te 33%"}, {"frequency_cm-1": 124, "symmetry": "Ag", "relative_intensity": null, "raman_active": true, "kinetic_energy": "La 52%, Te 48%"}, {"frequency_cm-1": 126, "symmetry": "B2g", "relative_intensity": null, "raman_active": true, "kinetic_energy": "La 58%, Te 41%"}, {"frequency_cm-1": 126, "symmetry": "B1u (∥ c)", "relative_intensity": 0, "raman_active": false, "kinetic_energy": "La 78%, Te 21%"}, {"frequency_cm-1": 128, "symmetry": "Ag", "relative_intensity": null, "raman_active": true, "kinetic_energy": "La 54%, Te 45%"}, {"frequency_cm-1": 132, "symmetry": "B3u (∥ a)", "relative_intensity": 1, "raman_active": false, "kinetic_energy": "La 62%, Te 38%"}, {"frequency_cm-1": 134, "symmetry": "B3u (∥ a)", "relative_intensity": 3, "raman_active": false, "kinetic_energy": "La 70%, Te 30%"}, {"frequency_cm-1": 138, "symmetry": "B3u (∥ a)", "relative_intensity": 0, "raman_active": false, "kinetic_energy": "La 88%"}, {"frequency_cm-1": 140, "symmetry": "B1u (∥ c)", "relative_intensity": 0, "raman_active": false, "kinetic_energy": "La 79%, Te 21%"}, {"frequency_cm-1": 140, "symmetry": "B2g", "relative_intensity": null, "raman_active": true, "kinetic_energy": "La 68%, Te 31%"}, {"frequency_cm-1": 141, "symmetry": "B1g", "relative_intensity": null, "raman_active": true, "kinetic_energy": "La 79%, Te 20%"}, {"frequency_cm-1": 141, "symmetry": "Ag", "relative_intensity": null, "raman_active": true, "kinetic_energy": "La 87%"}, {"frequency_cm-1": 156, "symmetry": "B1u (∥ c)", "relative_intensity": 1, "raman_active": false, "kinetic_energy": "Te 59%, La 41%"}, {"frequency_cm-1": 159, "symmetry": "Ag", "relative_intensity": null, "raman_active": true, "kinetic_energy": "La 93%"}, {"frequency_cm-1": 160, "symmetry": "B2g", "relative_intensity": null, "raman_active": true, "kinetic_energy": "La 62%, Te 37%"}, {"frequency_cm-1": 162, "symmetry": "Au", "relative_intensity": null, "raman_active": false, "kinetic_energy": "La 99%"}, {"frequency_cm-1": 166, "symmetry": "B2g", "relative_intensity": null, "raman_active": true, "kinetic_energy": "La 74%, Te 26%"}, {"frequency_cm-1": 175, "symmetry": "B2u (∥ b)", "relative_intensity": 0, "raman_active": false, "kinetic_energy": "La 99%"}, {"frequency_cm-1": 186, "symmetry": "B3g", "relative_intensity": null, "raman_active": true, "kinetic_energy": "La 99%"}, {"frequency_cm-1": 187, "symmetry": "B1g", "relative_intensity": null, "raman_active": true, "kinetic_energy": "La 97%"}, {"frequency_cm-1": 188, "symmetry": "B3u (∥ a)", "relative_intensity": 0, "raman_active": false, "kinetic_energy": "La 98%"}, {"frequency_cm-1": 196, "symmetry": "B1u (∥ c)", "relative_intensity": 0, "raman_active": false, "kinetic_energy": "La 95%"}, {"frequency_cm-1": 204, "symmetry": "Ag", "relative_intensity": null, "raman_active": true, "kinetic_energy": "La 98%"}, {"frequency_cm-1": 210, "symmetry": "B2g", "relative_intensity": null, "raman_active": true, "kinetic_energy": "La 95%"}, {"frequency_cm-1": 300, "symmetry": "B1g", "relative_intensity": null, "raman_active": true, "kinetic_energy": "N 99%", "motion": "stretches La–N"}, {"frequency_cm-1": 301, "symmetry": "B3g", "relative_intensity": null, "raman_active": true, "kinetic_energy": "N 99%", "motion": "stretches La–N"}, {"frequency_cm-1": 319, "symmetry": "Au", "relative_intensity": null, "raman_active": false, "kinetic_energy": "N 96%", "motion": "stretches La–N"}, {"frequency_cm-1": 320, "symmetry": "B3g", "relative_intensity": null, "raman_active": true, "kinetic_energy": "N 100%", "motion": "stretches La–N"}, {"frequency_cm-1": 321, "symmetry": "B2u (∥ b)", "relative_intensity": 100, "raman_active": false, "kinetic_energy": "N 96%", "motion": "stretches La–N"}, {"frequency_cm-1": 321, "symmetry": "B1g", "relative_intensity": null, "raman_active": true, "kinetic_energy": "N 100%", "motion": "stretches La–N"}, {"frequency_cm-1": 332, "symmetry": "B2u (∥ b)", "relative_intensity": 0, "raman_active": false, "kinetic_energy": "N 98%", "motion": "stretches La–N"}, {"frequency_cm-1": 334, "symmetry": "Au", "relative_intensity": null, "raman_active": false, "kinetic_energy": "N 98%", "motion": "stretches La–N"}, {"frequency_cm-1": 346, "symmetry": "B2g", "relative_intensity": null, "raman_active": true, "kinetic_energy": "N 96%", "motion": "stretches La–N"}, {"frequency_cm-1": 346, "symmetry": "Ag", "relative_intensity": null, "raman_active": true, "kinetic_energy": "N 96%", "motion": "stretches La–N"}, {"frequency_cm-1": 410, "symmetry": "B1u (∥ c)", "relative_intensity": 41, "raman_active": false, "kinetic_energy": "N 96%", "motion": "stretches La–N"}, {"frequency_cm-1": 424, "symmetry": "B3u (∥ a)", "relative_intensity": 69, "raman_active": false, "kinetic_energy": "N 96%", "motion": "stretches La–N"}, {"frequency_cm-1": 428, "symmetry": "B2u (∥ b)", "relative_intensity": 42, "raman_active": false, "kinetic_energy": "N 95%", "motion": "stretches La–N"}, {"frequency_cm-1": 429, "symmetry": "B2g", "relative_intensity": null, "raman_active": true, "kinetic_energy": "N 95%", "motion": "stretches La–N"}, {"frequency_cm-1": 429, "symmetry": "B1u (∥ c)", "relative_intensity": 38, "raman_active": false, "kinetic_energy": "N 95%", "motion": "stretches La–N"}, {"frequency_cm-1": 434, "symmetry": "Au", "relative_intensity": null, "raman_active": false, "kinetic_energy": "N 96%", "motion": "stretches La–N"}, {"frequency_cm-1": 435, "symmetry": "Ag", "relative_intensity": null, "raman_active": true, "kinetic_energy": "N 95%", "motion": "stretches La–N"}, {"frequency_cm-1": 466, "symmetry": "B3u (∥ a)", "relative_intensity": 12, "raman_active": false, "kinetic_energy": "N 94%", "motion": "stretches La–N"}, {"frequency_cm-1": 482, "symmetry": "B3g", "relative_intensity": null, "raman_active": true, "kinetic_energy": "N 98%", "motion": "stretches La–N"}, {"frequency_cm-1": 493, "symmetry": "B1g", "relative_intensity": null, "raman_active": true, "kinetic_energy": "N 97%", "motion": "stretches La–N"}, {"frequency_cm-1": 514, "symmetry": "B1u (∥ c)", "relative_intensity": 6, "raman_active": false, "kinetic_energy": "N 98%", "motion": "stretches La–N"}, {"frequency_cm-1": 540, "symmetry": "B3u (∥ a)", "relative_intensity": 1, "raman_active": false, "kinetic_energy": "N 96%", "motion": "stretches La–N"}, {"frequency_cm-1": 550, "symmetry": "B2g", "relative_intensity": null, "raman_active": true, "kinetic_energy": "N 99%", "motion": "stretches La–N"}, {"frequency_cm-1": 552, "symmetry": "Ag", "relative_intensity": null, "raman_active": true, "kinetic_energy": "N 99%", "motion": "stretches La–N"}]}, "structure": {"cell": {"a": 7.476, "b": 11.813, "c": 11.641}, "sites": [["La", "4c", 0.0885, 0.25, 0.1589], ["La", "4c", 0.2217, 0.25, 0.5297], ["La", "8d", 0.1479, 0.0508, 0.8906], ["N", "8d", 0.0553, 0.6218, 0.9664], ["Te", "4c", 0.4185, 0.25, 0.7701], ["Te", "8d", 0.0684, 0.5769, 0.6359]], "relaxed_in": "r²SCAN+rVV10", "starting_structure": "a calculated one from the Materials Project"}, "ground_state": {"method": "r²SCAN+rVV10", "program": "dft", "energy_above_hull_meV_per_atom": 0, "magnetic_order": "none"}, "notes_on_the_results": {"notes": ["The Born charges, as means over directions and each element's atoms, are 4.06 for La, −4.23 for N and −2.59 for Te. A line's dipole needn't follow from the mean Born charges, since their principal values run from 2.75 to 4.81 for La.", "The remaining notes are on the crystal's structure and ground state.", "Learned potentials relaxed some other structures of this formula and put them higher, and DFT didn't calculate them, so one may still be lower."]}, "run_times": {"this_property": ["r²SCAN+rVV10 finite-difference Γ-point phonons with their ground state (36 atoms, 24 k-points): 23 min on 16 vCPUs (Intel Xeon).", "r²SCAN DFPT permittivity and Born charges with their ground state (36 atoms, 24 k-points, further k-points of its own for the field's response): 2.0 min on 16 vCPUs (AMD EPYC).", "Together these used 6.6 vCPU-hours."]}}